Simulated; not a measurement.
{"material": "amorphous SiO₂/largely crystalline HfO₂ with an oxide layer of 75% Li and 25% Sc", "family": "dipole layers between amorphous silica and largely crystalline hafnia", "design": {"dopant": "Li", "codopant": "Sc", "share": 25}, "added_cations_1e14_per_cm2": {"Li": 5.44, "Sc": 1.81}, "method": "Learned potentials made this structure. NEP89 quenched the two films, and PET-MAD relaxed them, and then, with every mass set to 25 u, melted the middle of the stack at 5000 K, held it at 3200 K for 4.5 ps, cooled it to 1400 K in 9 ps and then to 100 K, and relaxed it. r²SCAN at 500 eV (PAW, Γ point, dipole correction) then relaxed it for up to 12 steps, towards 0.12 eV/Å. Atoms tagged 0 stayed where the potentials put them, and those tagged 2 moved as one body. The undoped stacks' and crystalline oxides' values were calculated beforehand in the DFT code, with the same PAW files. A threshold shift is the vacuum step of a blank, which is the same stack with a layer of HfO₂, less this stack's.", "check_against_measurements": "This method missed its check: for six elements, differences between mean shifts were 0.32 V off, where 0.25 was allowed and predicting no change gives 0.44. That supports a large change's direction, and not its size. The other quantities are unchecked. No measured shift was compared for Li. Measured with Sc alone, in other stacks: −0.05 V for a whole film of its oxide, with fixed charge taken out (Adachi et al., ECS Transactions 11(4), 157, 2007).", "limits": "There is no silicon channel, gate metal or fixed charge, and the layer was put at the interface by hand. The potentials have no explicit long-range electrostatics. PET-MAD's energies favour large dipoles more than r²SCAN's do, so it probably exaggerates differences between layers. The slab's free faces can set its gap. The melt's height is fixed by an assumed volume for each oxide, which the added thickness mostly repeats.", "note": "This is one small glass. Its step scatters from glass to glass by 0.6 to 1.2 V, depending on the layer, so only the mean of many is a prediction. A state's shares are as the DFT code divides it among the atoms, and another division would give other shares.", "zero_of_the_shifts": "The blank only adds HfO₂ to HfO₂, which should shift nothing, yet its vacuum step lies 0.26 ± 0.05 V from that of the stack with no layer, for an unknown cause. So the zero of these shifts is unsure by about that much, and those from the blank were mostly more negative than the measured ones.", "threshold_shift_of_all_cells_V": {"mean": -0.676, "standard_error": 0.066, "cells": 127, "mean_from_the_stack_with_no_layer": -0.414}, "r2SCAN": {"vacuum_step_hafnia_less_silica_eV": -1.111, "slab_gap_eV": 3.999, "highest_filled_state_shares": {"O": 0.92, "Si": 0.03, "Hf": 0.02, "Li": 0.02, "Sc": 0.0}, "lowest_empty_state_shares": {"O": 0.39, "Si": 0.0, "Hf": 0.61, "Li": 0.0, "Sc": 0.0}, "threshold_shift_V": -0.46, "largest_force_left_eV_per_angstrom": 0.077, "dopants": {"Li": {"effective_coordination_number": 2.99, "oxygen_bond_angstrom": 1.944, "share_of_its_oxygens_on_Si": 0.41, "share_of_its_oxygens_on_Hf": 0.65}, "Sc": {"effective_coordination_number": 5.42, "oxygen_bond_angstrom": 2.084, "share_of_its_oxygens_on_Si": 0.25, "share_of_its_oxygens_on_Hf": 0.75}}, "Si_O_Si_bridges": 44, "oxygens_on_one_Si": 8, "O_O_bonds": 0}, "structure_from_the_learned_potentials": {"cell_angstrom": [10.5, 10.5, 28.0], "elements": "O Si Si O O Si Si O O Si O O O O O O Si Si O O O O O Si O O O O O Si O O Si Si Si O O O O O Si O Si O O Si O Si O O O O O O Si Si Si O Si O Si O O O O O Si Si Si O O O O O O O Hf O O Hf Hf O Hf O Hf O O Hf O O O Hf O O Hf O Hf O O Hf O O O O Hf O O O Hf Hf O O O Hf O Hf O Hf O O O Hf O Hf O Hf O O O Hf O O Hf O O Hf O Hf O O O Hf O O Li O Li Li O Li O Sc O Li O Li Sc O", "tags": "01110110100100100000110011110000010110001101001101000110001101001101100012212112121121211212222111121122221221122221211121122112121112212211212211111111111111", "positions_angstrom": [[3.617, 1.126, 7.474], [8.938, 0.908, 12.142], [9.509, 2.534, 14.627], [7.284, 0.67, 9.762], [2.63, 7.328, 5.647], [7.415, 5.852, 11.414], [3.379, 1.055, 11.391], [6.095, 4.151, 5.884], [6.425, 3.989, 16.762], [1.507, 3.139, 6.27], [9.418, 0.23, 6.101], [2.005, 8.314, 10.073], [2.141, 4.634, 6.031], [0.182, 6.115, 6.093], [6.109, 2.956, 10.267], [10.441, 2.784, 5.937], [6.279, 2.517, 6.074], [1.749, 6.162, 6.423], [7.219, 9.412, 6.952], [8.988, 1.961, 8.024], [3.672, 6.812, 14.919], [8.787, 5.92, 15.347], [2.459, 2.173, 5.373], [8.832, 9.543, 7.053], [5.98, 6.21, 10.73], [7.328, 5.473, 12.956], [0.353, 6.122, 11.124], [2.206, 7.541, 12.495], [9.32, 8.074, 6.657], [2.61, 7.685, 8.743], [4.846, 8.746, 6.414], [6.202, 2.205, 7.673], [6.778, 5.261, 6.874], [10.293, 5.426, 15.09], [9.443, 6.507, 7.029], [9.636, 1.275, 10.625], [5.009, 0.869, 11.331], [1.699, 2.822, 7.865], [9.465, 6.393, 8.66], [7.808, 2.2, 5.622], [1.279, 6.172, 12.517], [6.293, 6.158, 15.537], [3.26, 8.761, 6.19], [8.478, 4.888, 10.597], [5.09, 1.649, 5.358], [9.194, 1.832, 6.399], [2.834, 1.534, 9.919], [2.844, 8.568, 11.439], [9.324, 9.931, 8.552], [8.384, 7.195, 11.11], [3.969, 6.852, 9.056], [2.619, 8.9, 7.668], [6.53, 4.688, 8.374], [8.911, 9.901, 12.463], [6.44, 1.503, 10.898], [3.077, 2.262, 8.501], [6.088, 8.315, 7.32], [6.265, 6.781, 6.83], [9.46, 6.195, 10.284], [2.744, 10.116, 11.807], [3.602, 1.123, 5.843], [2.728, 2.086, 12.414], [8.343, 5.433, 6.53], [1.749, 6.509, 8.03], [9.856, 1.833, 13.179], [0.38, 6.339, 13.874], [5.746, 3.326, 8.751], [8.839, 0.852, 9.242], [5.165, 7.401, 10.0], [5.972, 8.356, 8.953], [3.092, 10.142, 5.34], [4.138, 3.494, 8.601], [3.84, 2.148, 15.38], [0.316, 7.97, 20.636], [0.364, 9.721, 22.591], [9.742, 1.762, 16.032], [1.73, 9.719, 21.116], [2.28, 4.94, 12.653], [3.644, 4.789, 17.708], [6.979, 2.712, 21.135], [2.899, 9.555, 17.162], [5.568, 0.967, 20.646], [6.569, 4.486, 14.582], [7.925, 2.924, 14.835], [9.571, 4.464, 22.227], [1.935, 0.872, 17.022], [8.423, 9.717, 22.656], [0.068, 4.781, 18.474], [1.438, 6.241, 18.971], [8.09, 4.462, 20.848], [4.055, 7.536, 17.433], [6.979, 6.214, 21.134], [3.166, 9.717, 22.651], [8.425, 6.217, 22.656], [1.73, 2.718, 21.114], [4.921, 4.254, 13.64], [5.591, 8.11, 18.552], [4.432, 8.226, 11.196], [9.746, 9.662, 17.861], [6.982, 9.714, 21.13], [1.553, 9.7, 19.021], [4.316, 9.855, 18.558], [5.609, 2.713, 22.607], [5.563, 4.462, 20.648], [1.729, 6.219, 21.116], [2.845, 7.97, 20.832], [9.109, 1.805, 18.566], [8.093, 7.964, 20.843], [9.569, 7.966, 22.226], [5.396, 4.249, 18.473], [9.327, 6.677, 18.38], [5.565, 7.958, 20.648], [8.424, 2.712, 22.66], [9.571, 0.966, 22.225], [5.61, 6.211, 22.607], [5.327, 7.97, 15.311], [0.313, 4.468, 20.635], [5.636, 0.905, 18.573], [6.718, 2.7, 19.025], [6.821, 9.733, 19.075], [0.366, 2.719, 22.592], [2.834, 2.816, 16.926], [6.668, 0.958, 16.875], [4.312, 4.467, 22.229], [5.608, 9.715, 22.598], [2.69, 6.179, 16.51], [1.572, 8.04, 16.857], [2.847, 0.967, 20.83], [0.594, 5.56, 16.528], [4.312, 7.966, 22.229], [2.461, 4.299, 15.559], [6.407, 8.306, 13.784], [0.263, 0.856, 18.311], [2.843, 4.471, 20.832], [0.365, 6.217, 22.593], [8.016, 2.509, 17.109], [0.318, 0.972, 20.634], [4.313, 0.966, 22.227], [4.262, 9.687, 15.731], [1.194, 3.016, 18.466], [8.096, 0.965, 20.84], [0.275, 8.043, 18.462], [3.166, 2.718, 22.643], [3.166, 6.22, 22.648], [5.138, 0.824, 15.438], [10.38, 3.895, 14.543], [3.908, 5.976, 13.217], [7.52, 8.828, 12.379], [6.39, 6.128, 18.84], [7.897, 9.722, 17.43], [4.267, 2.403, 18.306], [3.187, 3.411, 13.886], [8.848, 4.323, 17.605], [7.761, 7.027, 14.163], [7.442, 1.64, 12.154], [0.872, 2.309, 11.837], [7.774, 6.1, 17.134], [6.778, 8.153, 16.949]]}, "structure_after_r2SCAN": {"cell_angstrom": [10.5, 10.5, 28.0], "elements": "O Si Si O O Si Si O O Si O O O O O O Si Si O O O O O Si O O O O O Si O O Si Si Si O O O O O Si O Si O O Si O Si O O O O O O Si Si Si O Si O Si O O O O O Si Si Si O O O O O O O Hf O O Hf Hf O Hf O Hf O O Hf O O O Hf O O Hf O Hf O O Hf O O O O Hf O O O Hf Hf O O O Hf O Hf O Hf O O O Hf O Hf O Hf O O O Hf O O Hf O O Hf O Hf O O O Hf O O Li O Li Li O Li O Sc O Li O Li Sc O", "tags": "01110110100100100000110011110000010110001101001101000110001101001101100012212112121121211212222111121122221221122221211121122112121112212211212211111111111111", "positions_angstrom": [[3.617, 1.126, 7.474], [8.981, 0.916, 12.119], [9.553, 2.638, 14.541], [7.28, 0.657, 9.756], [2.63, 7.328, 5.647], [7.436, 5.902, 11.37], [3.388, 1.104, 11.398], [6.095, 4.151, 5.884], [6.481, 4.19, 16.623], [1.507, 3.139, 6.27], [9.418, 0.23, 6.101], [2.007, 8.372, 10.043], [2.141, 4.634, 6.031], [0.182, 6.115, 6.093], [6.138, 2.957, 10.261], [10.441, 2.784, 5.937], [6.279, 2.517, 6.074], [1.749, 6.162, 6.423], [7.219, 9.412, 6.952], [8.988, 1.961, 8.024], [3.717, 6.952, 14.736], [8.812, 6.001, 15.199], [2.459, 2.173, 5.373], [8.832, 9.543, 7.053], [5.985, 6.231, 10.714], [7.409, 5.565, 12.91], [0.39, 6.172, 11.044], [2.212, 7.614, 12.447], [9.32, 8.074, 6.657], [2.61, 7.685, 8.743], [4.846, 8.746, 6.414], [6.202, 2.205, 7.673], [6.778, 5.261, 6.874], [10.32, 5.519, 14.951], [9.443, 6.507, 7.029], [9.637, 1.295, 10.597], [5.015, 0.91, 11.351], [1.699, 2.822, 7.865], [9.465, 6.393, 8.66], [7.808, 2.2, 5.622], [1.314, 6.24, 12.423], [6.333, 6.331, 15.385], [3.26, 8.761, 6.19], [8.502, 4.916, 10.588], [5.09, 1.649, 5.358], [9.194, 1.832, 6.399], [2.848, 1.543, 9.917], [2.846, 8.636, 11.404], [9.324, 9.931, 8.552], [8.398, 7.242, 11.036], [3.969, 6.852, 9.056], [2.619, 8.9, 7.668], [6.53, 4.688, 8.374], [9.012, 9.911, 12.443], [6.456, 1.501, 10.898], [3.077, 2.262, 8.501], [6.088, 8.315, 7.32], [6.265, 6.781, 6.83], [9.478, 6.216, 10.263], [2.752, 10.171, 11.808], [3.602, 1.123, 5.843], [2.742, 2.152, 12.403], [8.343, 5.433, 6.53], [1.749, 6.509, 8.03], [9.889, 1.884, 13.122], [0.402, 6.432, 13.75], [5.746, 3.326, 8.751], [8.835, 0.85, 9.236], [5.159, 7.416, 9.995], [5.972, 8.356, 8.953], [3.092, 10.142, 5.34], [4.138, 3.494, 8.601], [4.024, 2.366, 15.282], [0.363, 8.182, 20.425], [0.412, 9.934, 22.38], [9.823, 1.895, 15.951], [1.778, 9.932, 20.905], [2.328, 5.022, 12.527], [3.708, 5.002, 17.521], [7.027, 2.925, 20.924], [2.943, 9.74, 16.894], [5.616, 1.18, 20.435], [6.585, 4.616, 14.506], [7.985, 3.058, 14.742], [9.618, 4.676, 22.016], [2.017, 1.076, 16.784], [8.471, 9.929, 22.445], [0.126, 4.968, 18.299], [1.499, 6.452, 18.758], [8.138, 4.675, 20.637], [4.079, 7.747, 17.23], [7.027, 6.426, 20.923], [3.214, 9.93, 22.44], [8.472, 6.429, 22.445], [1.778, 2.931, 20.902], [4.982, 4.436, 13.474], [5.631, 8.324, 18.332], [4.424, 8.268, 11.162], [9.794, 9.86, 17.626], [7.03, 9.927, 20.919], [1.603, 9.904, 18.79], [4.359, 10.073, 18.284], [5.657, 2.925, 22.396], [5.611, 4.675, 20.437], [1.777, 6.432, 20.905], [2.893, 8.182, 20.621], [9.182, 2.016, 18.436], [8.141, 8.177, 20.632], [9.617, 8.178, 22.015], [5.429, 4.454, 18.311], [9.386, 6.881, 18.182], [5.612, 8.171, 20.436], [8.471, 2.925, 22.449], [9.619, 1.179, 22.014], [5.658, 6.424, 22.396], [5.37, 8.127, 15.09], [0.361, 4.68, 20.424], [5.663, 1.106, 18.37], [6.781, 2.897, 18.822], [6.86, 9.944, 18.865], [0.414, 2.931, 22.381], [2.913, 3.003, 16.78], [6.711, 1.16, 16.686], [4.36, 4.679, 22.017], [5.656, 9.928, 22.386], [2.729, 6.366, 16.332], [1.604, 8.22, 16.621], [2.895, 1.18, 20.619], [0.639, 5.704, 16.363], [4.36, 8.178, 22.017], [2.494, 4.439, 15.404], [6.443, 8.391, 13.551], [0.307, 1.054, 18.053], [2.891, 4.684, 20.621], [0.413, 6.429, 22.382], [8.06, 2.701, 17.004], [0.366, 1.185, 20.423], [4.361, 1.178, 22.016], [4.29, 9.857, 15.456], [1.272, 3.21, 18.291], [8.144, 1.178, 20.629], [0.333, 8.254, 18.247], [3.214, 2.93, 22.432], [3.214, 6.432, 22.437], [5.253, 0.977, 15.226], [10.428, 3.99, 14.4], [3.956, 6.094, 13.056], [7.632, 8.847, 12.184], [6.433, 6.345, 18.64], [7.934, 9.925, 17.205], [4.311, 2.634, 18.202], [3.279, 3.554, 13.774], [8.897, 4.519, 17.46], [7.809, 7.137, 14.032], [7.468, 1.614, 12.146], [0.892, 2.436, 11.89], [7.828, 6.283, 16.982], [6.801, 8.379, 16.73]]}, "run_times": ["melt and quench of 2 cells with the learned potential PET-MAD, 64 runs (158 atoms): 2,094 to 6,253 s each on 4 vCPUs (AMD EPYC, Intel Xeon).", "r²SCAN relaxation, 127 runs (158 atoms): 86 to 1,004 s each on 16 vCPUs (AMD EPYC, Intel Xeon).", "HSE06 single point, 4 runs (158 atoms): 359 to 595 s each on 16 vCPUs (AMD EPYC, Intel Xeon)."]}